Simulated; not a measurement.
{"formula": "Ca3MgTe4", "space_group": "P4/mmm", "property": "effective masses", "method": {"name": "r²SCAN+rVV10 without spin–orbit coupling or phonons, as the bare bands' conductivity masses, averaged over each edge's carriers at 300 K", "program": "The DFT code and BoltzTraP2 26.3.1", "known_error": "In our tests against HSE06 with spin–orbit coupling, r²SCAN's mean masses were 8% off for the electrons of 12 semiconductors and 13% off for the holes of nine, which were mostly too light."}, "notes": ["A carrier's mass is the harmonic mean over directions.", "The distance to the next band is the least at one k-point, among the states within 0.1 eV of the edge.", "Spin–orbit coupling on its heavy atoms can change the masses markedly.", "Spin–orbit coupling splits a degenerate valence top, and can make the holes' density-of-states mass lighter.", "The remaining notes are on the crystal's structure and ground state.", "The gap in r²SCAN+rVV10 is typically 20 to 30% too narrow, by our tests.", "With spin–orbit coupling a gap in r²SCAN+rVV10 is usually too narrow, so it needn't be nearer the real one than the gap without."], "caution": "Some of these results are doubtful; see the notes after them.", "structure": {"cell": {"a": 4.432, "c": 12.46}, "sites": [["Ca", "1a", 0, 0, 0], ["Ca", "2h", 0.5, 0.5, 0.2533], ["Mg", "1b", 0, 0, 0.5], ["Te", "1c", 0.5, 0.5, 0], ["Te", "1d", 0.5, 0.5, 0.5], ["Te", "2g", 0, 0, 0.259]], "relaxed_in": "r²SCAN+rVV10", "starting_structure": "a calculated one from the Alexandria database"}, "values": {"electron_mass_mₑ": 0.41, "electron_masses_by_direction_mₑ": {"in the ab plane": 0.28, "along c": 4.9}, "electron_density_of_states_mass_mₑ": 0.72, "effective_density_of_conduction_states_at_300_K_per_cm3": 1.5e+19, "conduction_bottom_at": "Γ", "distance_to_the_next_conduction_band_eV": 0.07, "hole_mass_mₑ": 0.63, "hole_masses_by_direction_mₑ": {"in the ab plane": 0.61, "along c": 0.69}, "hole_density_of_states_mass_mₑ": 0.97, "effective_density_of_valence_states_at_300_K_per_cm3": 2.4e+19, "valence_top_at": "Γ", "distance_to_the_next_valence_band_eV": 0.0}, "ground_state": {"method": "r²SCAN+rVV10", "program": "dft", "energy_above_hull_meV_per_atom": 36, "magnetic_order": "none"}, "notes_on_the_results": {"notes": ["Two bands meet at the valence top, to within 5 meV.", "HSE06 puts the conduction bottom at M, so the electrons' masses may differ from these."]}, "run_times": {"this_property": ["r²SCAN+rVV10 single point with band energies (8 atoms, 36 k-points, bands at 33 k-points): 10 s on 4 vCPUs (AMD EPYC).", "r²SCAN+rVV10 single point with band energies, 5 runs (8 atoms, 36 k-points): from 10 s (bands at 179 k-points) to 18 s (bands at 320 k-points) on 16 vCPUs (AMD EPYC), summing to 67 s.", "BoltzTraP2, band interpolation and Boltzmann transport (8 atoms, 7 bands, 534 irreducible k-points): 12 s on 4 vCPUs (AMD EPYC).", "Together these used 19 vCPU-minutes."]}}